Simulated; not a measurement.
{"formula": "CsAg2TaS4", "space_group": "Ama2", "property": "electric field gradients and quadrupole couplings", "method": {"name": "r²SCAN+rVV10", "program": "dft", "known_error": "In our tests on 74 crystals, 83 quadrupole couplings of various elements lay typically 10% from the measured ones, and within 25% four times in five, though small ones can be far off."}, "notes": ["The gradients are for atoms at rest. Vzz is the tensor's principal value of largest size. A coupling is the size of eQVzz/h, for the isotope's tabulated quadrupole moment Q (Stone, IAEA, INDC(NDS)-0833, 2021). A site's number counts its element's sites in the structure's order.", "Spin–orbit coupling is left out, which can move the gradients at and beside Ta. In our tests it moved some heavy elements' by next to nothing, and Bi's in Bi₂Se₃ by over half.", "The remaining notes are on the crystal's structure and ground state.", "r²SCAN+rVV10 puts Cu's and Ag's filled d levels too high, so such a compound's gap is typically 0.6 to 1.1 eV too narrow, and can close."], "caution": "Some of these results are doubtful; see the notes after them.", "values": {"sites": {"Cs": {"Vzz_1e21_V_per_m2": -4.55, "asymmetry": 0.44, "isotope": "133Cs", "quadrupole_coupling_size_MHz": 0.377, "highest_NQR_line_MHz": 0.079}, "Ag1": {"Vzz_1e21_V_per_m2": -6.6, "asymmetry": 0.54}, "Ag2": {"Vzz_1e21_V_per_m2": -5.01, "asymmetry": 0.11}, "Ta": {"Vzz_1e21_V_per_m2": -3.46, "asymmetry": 0.26, "isotope": "181Ta", "quadrupole_coupling_size_MHz": 266, "highest_NQR_line_MHz": 56.5}, "S1": {"Vzz_1e21_V_per_m2": 4.65, "asymmetry": 0.0, "Vzz_axis": "towards a neighbouring Ag", "isotope": "33S", "quadrupole_coupling_size_MHz": 7.8, "highest_NQR_line_MHz": 3.9}, "S2": {"Vzz_1e21_V_per_m2": 3.37, "asymmetry": 0.41, "Vzz_axis": "at 89° to its shortest bond (to Ta)", "isotope": "33S", "quadrupole_coupling_size_MHz": 5.65, "highest_NQR_line_MHz": 2.9}, "S3": {"Vzz_1e21_V_per_m2": 3.17, "asymmetry": 0.84, "Vzz_axis": "at 90° to its shortest bond (to Ta)", "isotope": "33S", "quadrupole_coupling_size_MHz": 5.32, "highest_NQR_line_MHz": 2.96}}}, "structure": {"cell": {"a": 7.829, "b": 19.277, "c": 5.968}, "sites": [["Cs", "4b", 0.25, 0.1771, 0], ["Ag", "4a", 0, 0, 0.3146], ["Ag", "4b", 0.25, 0.3863, 0.2527], ["Ta", "4b", 0.25, 0.3843, 0.752], ["S", "4b", 0.25, 0.2883, 0.5319], ["S", "4b", 0.25, 0.4848, 0.5348], ["S", "8c", 0.0073, 0.3797, 0.9726]], "relaxed_in": "r²SCAN+rVV10", "starting_structure": "a guess, made by putting other elements into another crystal's structure, and relaxing or resizing it with learned potentials"}, "ground_state": {"method": "r²SCAN+rVV10", "program": "dft", "energy_above_hull_meV_per_atom": 0, "magnetic_order": "none"}, "notes_on_the_results": {"notes": ["By Löwdin's projections, S1's p orbital along the axis of Vzz holds 1.52 electrons, and the two across it 1.55 each on average; S2's p orbital along the axis of Vzz holds 1.58 electrons, and the two across it 1.57 each on average; S3's p orbital along the axis of Vzz holds 1.55 electrons, and the two across it 1.56 each on average. These counts move charge from anions to cations, so they compare only between sites with like neighbours, and to about 0.03 electron. In our tests an imbalance of under 0.2 electron followed the gradient poorly.", "Where the asymmetry is near 1, Vzz's sign and axis say little."]}, "run_times": {"this_property": ["r²SCAN+rVV10 single point with electric field gradients (16 atoms, 120 k-points): 28 s on 16 vCPUs (Intel Xeon).", "r²SCAN+rVV10 single point (16 atoms, 120 k-points): 39 s on 16 vCPUs (Intel Xeon).", "Together these used 18 vCPU-minutes."]}}